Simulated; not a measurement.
{"formula": "GaSbF6", "space_group": "C2/m", "property": "electronic permittivity and Born charges", "method": {"name": "HSE06 perturbation theory, with the ions held, on the structure from r²SCAN", "program": "dft", "known_error": "In our tests of HSE06 on 19 crystals without moments, the electronic permittivity was typically 2% from the measured one, and at worst 35% too low."}, "notes": ["The indices and the reflectance, at normal incidence, hold well below the gap and above the vibrations, and the polarisability is by Clausius and Mossotti's relation. A single permittivity is a mean over directions, and the single index and the reflectance follow from the mean electronic permittivity. The principal indices are listed lowest first, and the birefringence is their spread.", "Tensors have x along a and y in the plane of a and b, and a Born tensor is that of the atom at its site's listed position, with a row for each direction of the field. An element's sites are numbered in the structure's order.", "The values leave out spin–orbit coupling.", "The remaining notes are on the crystal's structure and ground state.", "The gap of a halide in r²SCAN is typically 25 to 35% too narrow, by our tests."], "caution": "Some of these results are doubtful; see the notes after them.", "structure": {"cell": {"a": 9.471, "b": 5.776, "c": 5.498, "beta": 124.74}, "sites": [["Ga", "2a", 0, 0, 0], ["Sb", "2d", 0, 0.5, 0.5], ["F", "4i", 0.2297, 0, 0.1106], ["F", "8j", 0.0583, 0.2316, 0.2865]], "relaxed_in": "r²SCAN", "starting_structure": "a calculated one from the Alexandria database"}, "values": {"electronic_permittivity": 2.48, "refractive_index": 1.58, "principal_refractive_indices": [1.57, 1.573, 1.582], "birefringence": 0.012, "reflectance_below_the_gap": 0.05, "electronic_polarisability_Å3_per_formula_unit": 9.75, "electronic_permittivity_tensor": [[2.47, 0, 0], [0, 2.5, 0], [0, 0, 2.47]], "born_charges_e": [{"site": "Ga", "mean": 3.72, "tensor": [[3.64, 0, -0.57], [0, 3.87, 0], [0.61, 0, 3.67]]}, {"site": "Sb", "mean": 4.36, "tensor": [[4.3, 0, 0.25], [0, 4.42, 0], [-0.28, 0, 4.37]]}, {"site": "F1", "mean": -1.34, "tensor": [[-1.87, 0, -0.97], [0, -0.6, 0], [-1.05, 0, -1.55]]}, {"site": "F2", "mean": -1.35, "tensor": [[-1.05, 0.74, 0.57], [0.73, -1.77, -0.88], [0.44, -0.89, -1.24]]}]}, "ground_state": {"method": "r²SCAN", "program": "dft", "energy_above_hull_meV_per_atom": 98, "magnetic_order": "none"}, "notes_on_the_results": {"notes": ["The structure's stability wasn't tested in HSE06. In r²SCAN a vibration at Γ is imaginary, at 45i cm⁻¹."]}, "run_times": {"this_property": ["HSE06 single point (8 atoms, 24 k-points): 3 s on 16 vCPUs (AMD EPYC).", "HSE06 DFPT permittivity and Born charges with their ground state (8 atoms, 24 k-points, further k-points of its own for the field's response): 15 s on 16 vCPUs (AMD EPYC).", "Together these used 4.8 vCPU-minutes."]}}